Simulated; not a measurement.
{"formula": "RhIn", "space_group": "Pm-3m", "property": "plasma frequency and Fermi velocity", "method": {"name": "r²SCAN", "program": "The DFT code and BoltzTraP2 26.3.1", "known_error": "In our tests on 28 metals, its plasma frequencies missed the measured ones by 13% in the median and were mostly too high, most of all in the magnets Fe and FeSn, at 1.7 and 2.6 times the measured."}, "notes": ["BoltzTraP2 interpolated the bands from 231 irreducible k-points. The sums over the Fermi surface are at 300 K, without spin–orbit coupling. The plasma frequency is Drude's, unscreened. All electrons are taken to have one mean free path λ, which isn't calculated. Correlations that make electrons heavier are left out."], "structure": {"cell": {"a": 3.204}, "sites": [["Rh", "1a", 0, 0, 0], ["In", "1b", 0.5, 0.5, 0.5]], "relaxed_in": "r²SCAN", "starting_structure": "a measured one from the Crystallography Open Database"}, "values": {"plasma_frequency_eV": 5.09, "rms_fermi_velocity_1e5_m_per_s": 4.75, "resistivity_times_mean_free_path_1e-16_ohm_m2": 13.3}, "ground_state": {"method": "r²SCAN", "program": "dft", "energy_above_hull_meV_per_atom": 0, "magnetic_order": "none"}, "run_times": {"this_property": ["r²SCAN single point with band energies, 3 runs (2 atoms, 1,372 k-points): from 3 s (bands at 91 k-points) to 3 s (bands at 320 k-points) on 4 vCPUs (Intel Xeon), summing to 9 s.", "BoltzTraP2, band interpolation and Boltzmann transport, 2 runs (2 atoms, 2 bands): 8 s (91 irreducible k-points) and 8 s (231 irreducible k-points) on 4 vCPUs (Intel Xeon).", "Together these used 1.7 vCPU-minutes."]}}